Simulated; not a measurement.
{"formula": "CrVO3", "space_group": "P1", "property": "refractive index and optical absorption", "method": {"name": "r²SCAN+U by independent particles, moved to HSE06's gap, without excitons, local fields, phonons or spin–orbit coupling", "program": "dft", "known_error": "We have no test on magnets, and in our tests on 54 other crystals with direct gaps over 1.2 eV, it missed the refractive index measured below the gap by 3% on average."}, "notes": ["HSE06 can hold up moments and open a false gap in a compound that is really a metal, as many with one d electron or a mixed valence are.", "The onsets share the error of HSE06's gap. In our tests on 44 magnetic insulators of 3d metals, HSE06 missed the measured gap, mostly an edge of absorption, by 0.7 eV on average, and was usually too wide.", "The remaining notes are on the crystal's structure and ground state.", "In our tests on oxides, the gap in r²SCAN with a U missed measured ones by 0.5 eV on average, and was about as often too wide as too narrow.", "r²SCAN+U can choose the wrong magnetic order, or give one to a crystal that really has none."], "caution": "Some of these results are doubtful; see the notes after them.", "structure": {"cell": {"a": 5.005, "b": 5.431, "c": 7.354, "alpha": 83.52, "beta": 90.01, "gamma": 89.93}, "sites": [["Cr", "1a", 0, 0, 0], ["Cr", "1a", -0.0018, 0.6114, 0.3066], ["Cr", "1a", -0.0001, 0.607, 0.8083], ["Cr", "1a", 0.4989, 0.1105, 0.3045], ["V", "1a", 0.4984, 0.1046, 0.8033], ["V", "1a", 0.4995, 0.5041, 0.0082], ["V", "1a", 0.4995, 0.5067, 0.5057], ["V", "1a", 0.9971, 1.0085, 0.4998], ["O", "1a", 0.1487, 0.6516, 0.5573], ["O", "1a", 0.1529, 0.957, 0.2501], ["O", "1a", 0.1925, 0.3046, 0.9063], ["O", "1a", 0.304, 0.8036, 0.9049], ["O", "1a", 0.3418, 0.4559, 0.2542], ["O", "1a", 0.3531, 0.1502, 0.5567], ["O", "1a", 0.6525, 0.1502, 0.0561], ["O", "1a", 0.656, 0.4584, 0.7521], ["O", "1a", 0.6901, 0.8063, 0.3984], ["O", "1a", 0.8051, 0.3068, 0.3995], ["O", "1a", 0.8484, 0.6526, 0.058], ["O", "1a", 0.8527, 0.9563, 0.7497]], "relaxed_in": "r²SCAN+U (U = 1 eV on Cr and 1 eV on V)", "starting_structure": "a calculated one from the Materials Project"}, "values": {"refractive_index_at_long_wavelengths": 2.34, "electronic_permittivity": 5.5, "refractive_index_at_589_nm": 2.5, "refractive_index_at_589_nm_by_polarisation": {"at 43° from c": 2.47, "at 35° from a": 2.5, "at 45° from b": 2.52}, "birefringence_at_long_wavelengths": 0.026, "birefringence_at_589_nm": 0.051, "abbe_number": null, "onset_of_direct_absorption_at_1_per_μm_eV": 2.48, "onset_above_band_gap_eV": 0.01, "onset_of_direct_absorption_at_10_per_μm_eV": 2.85, "direct_absorption_at_589_nm_per_μm": 0, "efficiency_of_an_ideal_solar_cell_0.5_μm_thick_by_direct_absorption_percent": 12.5}, "ground_state": {"method": "r²SCAN+U", "program": "dft", "energy_above_hull_meV_per_atom": 9, "magnetic_order": "antiferromagnetic"}, "notes_on_the_results": {"notes": ["Every transition is moved up by 1.41 eV, which makes the least direct gap 2.47 eV, as in HSE06. That is also its band gap.", "The transition across r²SCAN+U's least direct gap is weak: its Kane energy 2|p|²/m is 0.01 eV, as a mean over polarisations. No transition at that point up to 3.0 eV higher has a mean Kane energy of 1 eV.", "Some polarisation reaches 1 per μm at 2.47 eV, and at 2.59 eV all of them do, a spread of 0.12 eV. The first polarisation lies at 31° from b and the last at 16° from c, 70° apart.", "Up to 9 eV, the mean ε₂, smoothed by 0.1 eV, has peaks of 2.3 at 3.0 eV, 3.4 at 4.3 eV and 6.6 at 7.6 eV.", "The mean index rises by 0.2363 from 656 to 486 nm, for an Abbe number of 6.3, which doesn't count, since the crystal absorbs at or near those wavelengths.", "Sunlight (AM1.5G) offers 6.6 mA/cm² above the band gap of 2.47 eV, of which a film 500 nm thick on a mirror, with no reflection at its front, absorbs 6.3. With only the radiative loss of a perfect absorber with that gap, a film's efficiency would be 12.5%. That is as uncertain as the absorption near the edge.", "The shift exceeds the gap that it corrects, so the strength of the absorption near the edge is uncertain. Where that absorption is strong, the index is uncertain too, even at long wavelengths. In a magnet one shift for all transitions is crude, and those within an ion's own shell, which colour many such crystals, are missing."]}, "run_times": {"this_property": ["HSE06 single point with band energies (40 atoms, 18 k-points, bands at 6 k-points, spin-polarised): 5.8 min on 16 vCPUs (Intel Xeon).", "r²SCAN+U single point with independent-particle optics (40 atoms, 96 k-points, 357 bands, k·p interpolation between the k-points, spin-polarised): 10 min on 16 vCPUs (Intel Xeon).", "r²SCAN+U single point with independent-particle optics (40 atoms, 96 k-points, 1 k-point for the optics, 128 empty bands, spin-polarised): 14 min on 16 vCPUs (Intel Xeon).", "Together these used 7.8 vCPU-hours."]}}